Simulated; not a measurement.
{"formula": "Sc6Mn2Sn", "space_group": "Immm", "property": "altermagnetism and spin splitting", "method": {"name": "r²SCAN", "program": "dft", "known_error": "Its classing of a given order agreed with a second analysis for all 137 antiferromagnets in our tests, so it is as sure as the calculated order and structure."}, "notes": ["These values belong to the calculated collinear order, which may well not be the real one, and another order would have others.", "The values leave out spin–orbit coupling.", "The remaining notes are on the crystal's structure and ground state.", "r²SCAN can give a metal moments that are too large, or that the real one lacks, and can choose the wrong order."], "caution": "The crystal's structure or ground state is in some doubt; see the notes after the results.", "structure": {"cell": {"a": 8.969, "b": 9.266, "c": 9.46}, "sites": [["Sc", "8l", 0, 0.2151, 0.1888], ["Sc", "8m", 0.2823, 0, 0.2426], ["Sc", "8n", 0.3093, 0.2786, 0], ["Mn", "4e", 0.1312, 0, 0], ["Mn", "4i", 0, 0, 0.3798], ["Sn", "2b", 0, 0.5, 0.5], ["Sn", "2d", 0.5, 0, 0.5]], "relaxed_in": "r²SCAN", "starting_structure": "a calculated one from the Alexandria database"}, "values": {"is_altermagnet": false, "largest_spin_moment_within_a_sphere_μB": 3.21}, "ground_state": {"method": "r²SCAN", "program": "dft", "energy_above_hull_meV_per_atom": 57, "magnetic_order": "antiferromagnetic"}, "notes_on_the_results": {"notes": ["In the calculated order, spins are opposed in all of the Mn2–Mn2 pairs at 2.27 Å and in all of the Mn1–Mn1 pairs at 2.35 Å. An element's sites are numbered as they come in the structure. The real crystal's pattern can be another.", "It isn't an altermagnet, since an inversion takes one spin's atoms to the other's, which makes the two spins' bands the same at every k-point. None of the orders that were searched is one.", "The remaining notes are on the crystal's structure and ground state.", "In its magnetic order, a distortion shifts atoms by up to 0.04 Å, which is averaged out in the structure that is given."]}}